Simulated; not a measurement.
{"formula": "SrAl2Si2", "space_group": "P-3m1", "property": "surface energy and work function", "of": {"face": "(0 0 0 1)", "termination": "half a plane of Sr, with Si at 2.07 Å beneath it as cut"}, "method": {"name": "r²SCAN on a slab", "program": "dft", "known_error": "In our r²SCAN tests, work functions were 0.2 eV too low on average and up to 0.7 (37 faces of 16 crystals), and five elements' mean surface energies within 21% of measurement; compounds' are untested."}, "notes": ["Those differ slightly, which adds to the error of any difference between the runs, and can by itself fail a check.", "The surface stress is rough: in our test on one face of a metal, it went from 0.8 to 1.9 N/m with the mesh and the thickness.", "The cut leaves half of one plane on each side, and a face that ends in a whole plane can have very different values.", "The cut breaks 19.7 Sr–Si (3.18 Å) bonds per nm², for the two new faces together.", "The slab is bare and stoichiometric. A learned potential (PET-OMat) chose its cut and starting positions, from which r²SCAN relaxed it. A reconstruction may have been missed, and no other thickness was tried."], "caution": "The crystal's structure or ground state is in some doubt; see the notes after the results.", "values": {"surface_energy_J_per_m2": 1.05, "work_function_eV": 1.75, "tensile_surface_stress_averaged_over_directions_N_per_m": 0.3, "outer_atoms_move_out_from_slab_middle_A": {"Sr": -0.34}}, "structure": {"cell": {"a": 4.191, "c": 7.443}, "sites": [["Sr", "1a", 0, 0, 0], ["Al", "2d", "1/3", "2/3", 0.3755], ["Si", "2d", "1/3", "2/3", 0.7226]], "relaxed_in": "r²SCAN", "starting_structure": "a calculated one from the Materials Project", "slab": {"atoms": 20, "thickness_A": 14.9, "surface_cell": {"a": 4.19, "b": 7.26, "gamma": 90.0}}}, "ground_state": {"method": "r²SCAN", "program": "dft", "energy_above_hull_meV_per_atom": 0, "magnetic_order": "none"}, "notes_on_the_results": {"notes": ["Another cut of this face gives 0.89 J/m².", "The remaining notes are on the crystal's structure and ground state.", "Learned potentials relaxed some other structures of this formula and put them higher, and DFT didn't calculate them, so one may still be lower."]}, "run_times": {"this_property": ["The learned potential PET-OMat, first guess at the structure, which DFT may not use (5 atoms): 7 s on 4 vCPUs (AMD EPYC).", "The learned potential PET-OMat, screening and relaxations of candidate slabs, 3 runs (at most 112 atoms): from 23 s (1 face) to 2.4 min (12 faces) on 16 vCPUs (Intel Xeon), summing to 3.3 min.", "r²SCAN relaxation in a fixed cell, 5 runs (cell with vacuum): from 7 s (10 atoms, 81 k-points, 4 steps) to 36 s (25 atoms, 45 k-points, 5 steps) on 16 vCPUs (AMD EPYC), summing to 2.0 min.", "r²SCAN single point, 5 runs: from 22 s (10 atoms, 1,008 k-points) to 50 s (25 atoms, 91 k-points, cell with vacuum) on 16 vCPUs, summing to 2.9 min.", "r²SCAN single point, 4 runs: from 14 s (5 atoms, 1,521 k-points) to 57 s (5 atoms, 1,872 k-points) on 4 vCPUs (AMD EPYC), summing to 2.3 min.", "r²SCAN single point (20 atoms, 104 k-points, cell with vacuum): 27 s on 16 vCPUs (AMD EPYC).", "Together these used 2.5 vCPU-hours.", "These runs were for 5 cuts of its faces together."]}}